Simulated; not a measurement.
{"material": "amorphous SiO₂/largely crystalline HfO₂ with an oxide layer of 50% Tb and 50% Zr", "family": "dipole layers between amorphous silica and largely crystalline hafnia", "design": {"dopant": "Zr", "codopant": "Tb", "share": 50}, "added_cations_1e14_per_cm2": {"Tb": 3.63, "Zr": 3.63}, "method": "Learned potentials made this structure. NEP89 quenched the two films, and PET-MAD relaxed them, and then, with every mass set to 25 u, melted the middle of the stack at 5000 K, held it at 3200 K for 4.5 ps, cooled it to 1400 K in 9 ps and then to 100 K, and relaxed it. r²SCAN in our DFT code at 500 eV (PAW, Γ point, dipole correction) then relaxed it for up to 12 steps, towards 0.12 eV/Å. Atoms tagged 0 stayed where the potentials put them, and those tagged 2 moved as one body. The undoped stacks' and crystalline oxides' values were calculated beforehand in our DFT code, with the same PAW files. A threshold shift is the vacuum step of a blank, which is the same stack with a layer of HfO₂, less this stack's. The learned potential is poor for open 4f shells, so it melted Y in place of Tb, and only the DFT relaxation tells the two apart. There Tb is trivalent, with its 4f electrons held in the core, so their levels are left out of the gap.", "check_against_measurements": {"summary": "This method missed its check against measured shifts twice. At first, against the stack with no layer, only three of La, Al, Y, Mg and Sc had the right sign, where four were asked. The blank was brought in after that, and Ti, Ta, Sr and three lanthanides were tried, the last with Y standing in for them in the melt. Differences between layers were then 0.32 V off (root mean square), where 0.25 was allowed and predicting no change gives 0.44. Against the blank, ten of the 11 shifts were too negative, and two of the three measured as positive weren't reproduced. The most negative shift was about twice the largest reported for it, and for the four new elements with negative measured shifts, differences were no better than predicting none. So the check supports a large change's direction, and not its size. Most measured doses are unknown, and two values are inferred from abstracts. The other elements, and the gap, thickness and energy, are unchecked.", "properties": {"threshold shift": {"bar": "missed, with differences between layers 0.32 V off, where 0.25 was allowed and predicting no change gives 0.44, and two of three measured positive shifts not reproduced", "least_change_taken_as_resolved": "0.75 V"}}}, "limits": "There is no silicon channel, gate metal or fixed charge, and the layer was put at the interface by hand. The potentials have no explicit long-range electrostatics. PET-MAD's energies favour large dipoles more than r²SCAN's do, so it probably exaggerates differences between layers. The slab's free faces can set its gap. The melt's height is fixed by an assumed volume for each oxide, which the added thickness mostly repeats.", "caution": "Some of these results are doubtful; see the notes after them.", "zero_of_the_shifts": "The blank only adds HfO₂ to HfO₂, which should shift nothing, yet its vacuum step lies 0.26 ± 0.05 V from that of the stack with no layer, for an unknown cause. So the zero of these shifts is unsure by about that much, and those from the blank were mostly more negative than the measured ones.", "cells": 125, "threshold_shift_V": {"mean": -0.348, "standard_error": 0.06}, "added_thickness_angstrom": {"mean": 2.599, "standard_error": 0.024}, "slab_gap_r2SCAN_plus_HSE06_opening_eV": {"mean": 5.087, "standard_error": 0.041}, "energy_per_cation_from_crystalline_oxide_eV": {"mean": 0.112, "standard_error": 0.031}, "single_cells_shifts_V": [0.82, 0.22, -0.55, 0.55, -0.94, -0.62, 0.28, -0.58, -1.65, -1.11, -0.39, -0.41, -0.41, 0.43, -0.75, 0.28, -0.95, -0.82, -0.34, 0.05, -0.32, 0.21, -0.53, -0.46, 0.33, 0.31, -0.04, -0.79, 0.15, -0.62, 0.22, -1.71, -0.23, -0.47, -0.26, -0.87, -0.45, -0.6, -1.21, -0.68, -0.36, 1.66, -1.05, -0.75, 0.63, 0.57, 0.68, -0.34, -0.11, -0.67, -0.43, -0.12, 0.71, 0.05, 0.71, -0.46, 0.34, 1.06, -0.7, -0.83, -0.32, -0.17, -0.37, 0.4, -1.04, 0.0, 0.1, -0.61, -0.41, -0.77, -0.79, 0.58, -0.47, 1.89, -0.51, -2.56, -0.67, -0.6, -1.08, 0.17, -0.41, -0.7, -0.26, -0.94, -0.12, 0.29, -0.41, 0.47, -0.2, -1.42, -0.56, 0.19, -1.33, 0.25, -0.07, -0.41, -1.09, 0.5, -1.67, -0.56, 0.23, 0.22, -0.22, -0.52, 0.4, 0.01, -1.37, -0.43, -0.12, -0.03, -0.64, -0.65, -0.17, -1.16, -0.98, -1.41, -1.69, -0.45, -0.9, -0.17, -1.2, -0.55, -0.86, -0.17, -0.68], "report": "Means over 125 cells, each ± its standard error. Learned potentials melted, quenched and relaxed them, and r²SCAN relaxed their middles further.\nLeft out: 2 because the gap was under 0.2 eV; 1 because an atom of the melt reached an outer face.\nThreshold shift from the blank: −0.35 ± 0.06 V. Single cells scatter by 0.67 V, with quartiles of −0.71, −0.41 and +0.10 V.\nThat is a dipole of −0.13 ± 0.02 D for each added cation, counted positive where the hafnia's side is positive.\nFrom the stack with no layer, the shift would be −0.09 ± 0.07 V. The check against measurements didn't settle which zero is better.\nFormal ionic charges on the same atoms, with no electronic screening, would give −0.81 ± 0.28 V from the blank.\nIn 4 of the cells, HSE06 at fixed atoms moves the shift by +0.01 ± 0.02 V. That isn't included.\nNo measured shift was compared for Tb.\nNo measured shift was compared for Zr.\nTb: effective coordination number 5.4, with Tb–O bonds of 2.28 Å. Of its oxygens, 41% also bind Si and 55% Hf. Its depths have a standard deviation of 1.8 Å.\nZr: effective coordination number 5.1, with Zr–O bonds of 2.07 Å. Of its oxygens, 37% also bind Si and 55% Hf. Its depths have a standard deviation of 1.8 Å.\nAgainst the stack with no layer, Si–O–Si bridges change by −2.3 ± 0.2 a cell, and oxygens on just one Si by +4.7 ± 0.4. Against the blank, whose HfO₂ itself opens about two bridges, they change by −0.3 ± 0.2 and +0.7 ± 0.3.\nThickness added to the stack with no layer: +2.60 ± 0.02 Å. The melt was held 2.70 Å taller, by an assumed 37.2 Å³ for each added cation with its oxygen, so this thickness mostly repeats an input.\nGap of the whole slab: 5.09 ± 0.04 eV, against 5.09 in the blank. It is r²SCAN's mean of 4.02 eV, plus the 1.07 eV that HSE06 adds in 4 of the cells.\nIn r²SCAN the highest filled state lies 95% on O, with 30% in the two unmelted outer layers. In r²SCAN the lowest empty state lies 42% on O, 34% on Hf, 18% on Zr, with 44% in the two unmelted outer layers. A state's shares are as our DFT code divides it among the atoms, and another division would give other shares.\nEnergy to take in a cation from Tb₂O₃ (space group 206, relaxed in r²SCAN in VASP) and ZrO₂ (space group 14, relaxed in r²SCAN in VASP): +0.11 ± 0.03 eV. It includes what the fast quench leaves in the glass.\nThe learned potential is poor for open 4f shells, so it melted Y in place of Tb, and only the DFT relaxation tells the two apart. There Tb is trivalent, with its 4f electrons held in the core, so their levels are left out of the gap.\nr²SCAN's root mean square force on the melted atoms was 0.19 eV/Å before it relaxed them. The largest force left in a cell has a median of 0.10 eV/Å, and is at most 2.74.", "notes_on_the_results": {"known_limit": "Where our DFT code holds a lanthanide's 4f shell in the core, it uses pslibrary's PAW files with an added f projector. That projector was set by agreement with VASP, so a repeat in VASP isn't wholly independent. "}, "run_times": ["melt and quench of 2 cells with the learned potential PET-MAD, 64 runs (166 atoms): 2,493 to 5,575 s each on 4 vCPUs (AMD EPYC, Intel Xeon).", "r²SCAN relaxation in our DFT code, 127 runs (166 atoms): 112 to 939 s each on 16 vCPUs (AMD EPYC, Intel Xeon).", "HSE06 single point in our DFT code, 4 runs (166 atoms): 434 to 899 s each on 16 vCPUs (AMD EPYC, Intel Xeon)."]}